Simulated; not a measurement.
{"formula": "C7H16N6O3", "space_group": "P-1", "property": "electric field gradients and quadrupole couplings", "method": {"name": "r²SCAN+rVV10", "program": "dft", "known_error": "In our tests on 74 crystals, 83 quadrupole couplings of various elements lay typically 10% from the measured ones, and within 25% four times in five, though small ones can be far off."}, "notes": ["The gradients are for atoms at rest. Vzz is the tensor's principal value of largest size. A coupling is the size of eQVzz/h, for the isotope's tabulated quadrupole moment Q (Stone, IAEA, INDC(NDS)-0833, 2021). A site's number counts its element's sites in the structure's order.", "Our tests had no ²H, and no ¹⁴N in a molecule. Where water or a CH₃, NH₃ or NH₄ group turns, a measured coupling is an average, and can be far smaller.", "The remaining notes are on the crystal's structure and ground state.", "In a crystal of molecules, the gap in r²SCAN+rVV10 was typically 35 to 45% narrower than by G₀W₀ in our tests."], "caution": "Some of these results are doubtful; see the notes after them.", "values": {"sites": {"C1": {"Vzz_1e21_V_per_m2": 2.34, "asymmetry": 0.86}, "C2": {"Vzz_1e21_V_per_m2": 0.61, "asymmetry": 0.73}, "C3": {"Vzz_1e21_V_per_m2": 1.71, "asymmetry": 0.98}, "C4": {"Vzz_1e21_V_per_m2": -1.87, "asymmetry": 0.39}, "C5": {"Vzz_1e21_V_per_m2": 3.24, "asymmetry": 0.58}, "C6": {"Vzz_1e21_V_per_m2": 0.83, "asymmetry": 0.19}, "C7": {"Vzz_1e21_V_per_m2": 3.5, "asymmetry": 0.07}, "H1": {"Vzz_1e21_V_per_m2": 2.87, "asymmetry": 0.09, "isotope": "2H", "quadrupole_coupling_size_MHz": 0.199, "highest_NQR_line_MHz": 0.153}, "H2": {"Vzz_1e21_V_per_m2": 3.49, "asymmetry": 0.15, "isotope": "2H", "quadrupole_coupling_size_MHz": 0.241, "highest_NQR_line_MHz": 0.19}, "H3": {"Vzz_1e21_V_per_m2": 2.9, "asymmetry": 0.22, "isotope": "2H", "quadrupole_coupling_size_MHz": 0.2, "highest_NQR_line_MHz": 0.161}, "H4": {"Vzz_1e21_V_per_m2": 2.72, "asymmetry": 0.04, "isotope": "2H", "quadrupole_coupling_size_MHz": 0.188, "highest_NQR_line_MHz": 0.143}, "H5": {"Vzz_1e21_V_per_m2": 2.6, "asymmetry": 0.26, "isotope": "2H", "quadrupole_coupling_size_MHz": 0.18, "highest_NQR_line_MHz": 0.147}, "H6": {"Vzz_1e21_V_per_m2": 3.34, "asymmetry": 0.2, "isotope": "2H", "quadrupole_coupling_size_MHz": 0.231, "highest_NQR_line_MHz": 0.185}, "H7": {"Vzz_1e21_V_per_m2": 3.7, "asymmetry": 0.09, "isotope": "2H", "quadrupole_coupling_size_MHz": 0.256, "highest_NQR_line_MHz": 0.198}, "H8": {"Vzz_1e21_V_per_m2": 3.19, "asymmetry": 0.19, "isotope": "2H", "quadrupole_coupling_size_MHz": 0.22, "highest_NQR_line_MHz": 0.176}, "H9": {"Vzz_1e21_V_per_m2": 3.49, "asymmetry": 0.13, "isotope": "2H", "quadrupole_coupling_size_MHz": 0.241, "highest_NQR_line_MHz": 0.188}, "H10": {"Vzz_1e21_V_per_m2": 3.07, "asymmetry": 0.12, "isotope": "2H", "quadrupole_coupling_size_MHz": 0.212, "highest_NQR_line_MHz": 0.165}, "H11": {"Vzz_1e21_V_per_m2": 2.73, "asymmetry": 0.06, "isotope": "2H", "quadrupole_coupling_size_MHz": 0.189, "highest_NQR_line_MHz": 0.144}, "H12": {"Vzz_1e21_V_per_m2": 2.75, "asymmetry": 0.06, "isotope": "2H", "quadrupole_coupling_size_MHz": 0.19, "highest_NQR_line_MHz": 0.146}, "H13": {"Vzz_1e21_V_per_m2": 2.77, "asymmetry": 0.03, "isotope": "2H", "quadrupole_coupling_size_MHz": 0.192, "highest_NQR_line_MHz": 0.145}, "H14": {"Vzz_1e21_V_per_m2": 3.32, "asymmetry": 0.12, "isotope": "2H", "quadrupole_coupling_size_MHz": 0.229, "highest_NQR_line_MHz": 0.179}, "H15": {"Vzz_1e21_V_per_m2": 2.67, "asymmetry": 0.07, "isotope": "2H", "quadrupole_coupling_size_MHz": 0.185, "highest_NQR_line_MHz": 0.142}, "H16": {"Vzz_1e21_V_per_m2": 2.86, "asymmetry": 0.08, "isotope": "2H", "quadrupole_coupling_size_MHz": 0.197, "highest_NQR_line_MHz": 0.152}, "O1": {"Vzz_1e21_V_per_m2": -13.2, "asymmetry": 0.58, "isotope": "17O", "quadrupole_coupling_size_MHz": 8.18, "highest_NQR_line_MHz": 2.32}, "O2": {"Vzz_1e21_V_per_m2": -12.6, "asymmetry": 0.88, "isotope": "17O", "quadrupole_coupling_size_MHz": 7.81, "highest_NQR_line_MHz": 2.11}, "O3": {"Vzz_1e21_V_per_m2": -13.2, "asymmetry": 0.8, "isotope": "17O", "quadrupole_coupling_size_MHz": 8.15, "highest_NQR_line_MHz": 2.23}, "N1": {"Vzz_1e21_V_per_m2": 9.89, "asymmetry": 0.34, "Vzz_axis": "at 46° to its shortest bond (to C)", "isotope": "14N", "quadrupole_coupling_size_MHz": 4.89, "highest_NQR_line_MHz": 4.08}, "N2": {"Vzz_1e21_V_per_m2": -7.42, "asymmetry": 0.39, "Vzz_axis": "at 87° to the line to its nearest atom, an H", "isotope": "14N", "quadrupole_coupling_size_MHz": 3.67, "highest_NQR_line_MHz": 3.11}, "N3": {"Vzz_1e21_V_per_m2": -7.34, "asymmetry": 0.81, "Vzz_axis": "at 89° to the line to its nearest atom, an H", "isotope": "14N", "quadrupole_coupling_size_MHz": 3.63, "highest_NQR_line_MHz": 3.45}, "N4": {"Vzz_1e21_V_per_m2": -8.19, "asymmetry": 0.4, "Vzz_axis": "at 78° to the line to its nearest atom, an H", "isotope": "14N", "quadrupole_coupling_size_MHz": 4.05, "highest_NQR_line_MHz": 3.45}, "N5": {"Vzz_1e21_V_per_m2": 8.56, "asymmetry": 0.68, "Vzz_axis": "at 57° to its shortest bond (to C)", "isotope": "14N", "quadrupole_coupling_size_MHz": 4.23, "highest_NQR_line_MHz": 3.9}, "N6": {"Vzz_1e21_V_per_m2": -8.47, "asymmetry": 0.41, "Vzz_axis": "at 89° to its shortest bond (to C)", "isotope": "14N", "quadrupole_coupling_size_MHz": 4.19, "highest_NQR_line_MHz": 3.57}}}, "structure": {"cell": {"a": 7.177, "b": 7.561, "c": 11.086, "alpha": 103.5, "beta": 100.42, "gamma": 111.55}, "sites": [["C", "2i", 0.0641, 0.0814, 0.3032], ["C", "2i", 0.0695, 0.9489, 0.8214], ["C", "2i", 0.1146, 0.811, 0.8738], ["C", "2i", 0.1855, 0.1359, 0.9216], ["C", "2i", 0.2068, 0.7644, 0.4461], ["C", "2i", 0.3161, 0.7741, 0.5773], ["C", "2i", 0.4335, 0.2494, 0.1405], ["H", "2i", 0.0569, 0.6507, 0.8287], ["H", "2i", 0.095, 0.3212, 0.8553], ["H", "2i", 0.1572, 0.3888, 0.371], ["H", "2i", 0.2052, 0.6646, 0.6091], ["H", "2i", 0.245, 0.0551, 0.5188], ["H", "2i", 0.2516, 0.2917, 0.4824], ["H", "2i", 0.2331, 0.6743, 0.2118], ["H", "2i", 0.2491, 0.4294, 1.0148], ["H", "2i", 0.2148, 0.2427, 0.686], ["H", "2i", 0.305, 0.7722, 0.1071], ["H", "2i", 0.3518, 0.3019, 0.2042], ["H", "2i", 0.377, 0.9231, 0.6492], ["H", "2i", 0.4445, 0.731, 0.5712], ["H", "2i", 0.453, 0.2925, 0.728], ["H", "2i", 0.4585, 0.6225, 0.8789], ["H", "2i", 0.5213, 0.1809, 0.1867], ["O", "2i", 0.1363, 0.6089, 0.3496], ["O", "2i", 0.3239, 0.6827, 0.1557], ["O", "2i", 0.3401, 0.279, 0.6563], ["N", "2i", 0.0659, 0.9151, 0.3197], ["N", "2i", 0.1728, 0.2682, 0.3903], ["N", "2i", 0.1856, 0.9297, 0.4369], ["N", "2i", 0.2072, 0.3235, 0.9266], ["N", "2i", 0.2459, 0.9007, 0.993], ["N", "2i", 0.2889, 0.0999, 0.02]], "relaxed_in": "r²SCAN+rVV10", "starting_structure": "a measured one from the Crystallography Open Database"}, "ground_state": {"method": "r²SCAN+rVV10", "program": "dft", "energy_above_hull_meV_per_atom": 155, "magnetic_order": "none"}, "notes_on_the_results": {"notes": ["By Löwdin's projections, N1's p orbital along the axis of Vzz holds 0.98 electrons, and the two across it 1.47 each on average; N5's p orbital along the axis of Vzz holds 0.98 electrons, and the two across it 1.41 each on average; N6's p orbital along the axis of Vzz holds 1.52 electrons, and the two across it 1.13 each on average. These counts move charge from anions to cations, so they compare only between sites with like neighbours, and to about 0.03 electron. In our tests such counts followed large changes of a gradient, but not always those of about 10%.", "Where the asymmetry is near 1, Vzz's sign and axis say little.", "The remaining notes are on the crystal's structure and ground state.", "Its volume ends 8% smaller than in the measured structure from which it began. The calculation leaves out thermal and zero-point expansion."]}, "run_times": {"this_property": ["r²SCAN+rVV10 single point with electric field gradients (64 atoms, 90 k-points): 14 s on 16 vCPUs (AMD EPYC).", "r²SCAN+rVV10 single point (64 atoms, 90 k-points): 22 s on 16 vCPUs (AMD EPYC).", "Together these used 9.6 vCPU-minutes."]}}